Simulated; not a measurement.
{"series": "Capture at the (+2/+1) level of interstitials in monoclinic ZrO₂", "what_changes": "the atom that is put in", "about": "These values are gathered from the members' own records, and the series may have further members that aren't given here. A pair of members is compared in the methods that have both. The methods disagree on it if two put it in opposite orders, each by more than any stated margin, and it's otherwise too close to tell if one is within that margin. Signs are counted likewise. A percentage is null where the mean size is within the margin. Agreement between methods doesn't show that they're right.", "quantities": [{"quantity": "the level above the valence band, in eV", "methods_and_checks": ["DFT, in supercells of 120 to 224 sites, with the screened hybrid HSE06, r²SCAN with 1/ε∞ of exact exchange (DD-r²SCAN), the middle-range hybrid HISS and plain r²SCAN. Each has its own band edges and its own curves, along the line between the two charges' minima. A small v is a vacancy. HSE06's levels passed their lab check, missing 55 measured ones, mostly in Si, Ge and GaN, by 0.13 eV on average (10% of the gap), while HISS's and r²SCAN's failed it. HSE06's differences within a host missed by 0.14 eV, nearly their own mean size, its only three in oxides were about 0.4 eV too shallow, and no gate oxide or silicon nitride was checked."], "members": [{"member": "C_i", "note": "+1 is never the stable charge.", "HSE06": 3.71, "DD-r²SCAN": 3.99, "HISS": 4.28, "r²SCAN": 2.84}, {"member": "N_i", "note": "Its own record has further notes.", "HSE06": 2.14, "DD-r²SCAN": 2.53, "HISS": 2.75, "r²SCAN": 1.31}, {"member": "O_i", "note": "+1 is never the stable charge. Its own record has further notes.", "HSE06": 1.03, "DD-r²SCAN": 1.25, "HISS": 1.55}, {"member": "Zr_i", "note": "Its own record has further notes.", "HSE06": 4.02, "DD-r²SCAN": 4.38, "HISS": 4.68, "r²SCAN": 3.22}]}, {"quantity": "the mean of the two charges' relaxation energies, in eV", "methods_and_checks": ["DFT, in supercells of 120 to 224 sites, with the screened hybrid HSE06, r²SCAN with 1/ε∞ of exact exchange (DD-r²SCAN), the middle-range hybrid HISS and plain r²SCAN. Each has its own band edges and its own curves, along the line between the two charges' minima. A small v is a vacancy. These missed their lab check: 20 in HSE06, mostly in GaN, were too large by 0.17 eV on average (53% of their mean), as an offset and not a factor, though changes within a host were good to 28%."], "members": [{"member": "C_i", "note": "+1 is never the stable charge.", "HSE06": 1.44, "DD-r²SCAN": 1.5, "HISS": 1.58, "r²SCAN": 1.31}, {"member": "N_i", "note": "Its own record has further notes. r²SCAN's rests on an extended curve.", "HSE06": 1.9, "DD-r²SCAN": 1.97, "HISS": 2.05, "r²SCAN": 1.77}, {"member": "O_i", "note": "+1 is never the stable charge. Its own record has further notes. r²SCAN's rests on an extended curve.", "HSE06": 2.78, "DD-r²SCAN": 2.87, "HISS": 3.35, "r²SCAN": 2.11}, {"member": "Zr_i", "note": "Its own record has further notes.", "HSE06": 0.72, "DD-r²SCAN": 0.76, "HISS": 0.77}]}, {"quantity": "the classical barrier to capturing an electron, in eV, where the level is in the gap and the curves give one under 2.5", "methods_and_checks": ["DFT, in supercells of 120 to 224 sites, with the screened hybrid HSE06, r²SCAN with 1/ε∞ of exact exchange (DD-r²SCAN), the middle-range hybrid HISS and plain r²SCAN. Each has its own band edges and its own curves, along the line between the two charges' minima. A small v is a vacancy. These missed their lab check: half of 16 in HSE06 were 0.12 to 2.3 eV where the measured activation energy is under 0.09, so a high one doesn't show that the real capture is slow."], "members": [{"member": "C_i", "note": "+1 is never the stable charge. HSE06's and r²SCAN's rest on an extended curve.", "HSE06": 0.04, "HISS": 0.08, "r²SCAN": 0.02}, {"member": "N_i", "note": "Its own record has further notes. HSE06's is not found, as the level stops moving."}, {"member": "O_i", "note": "+1 is never the stable charge. Its own record has further notes. HSE06's is 0.0 to 0.3, by where the extension begins. r²SCAN's rests on an extended curve.", "r²SCAN": 0.06}, {"member": "Zr_i", "note": "Its own record has further notes. r²SCAN's rests on an extended curve.", "r²SCAN": 0.03}]}, {"quantity": "the classical barrier to capturing a hole, in eV, where the level is in the gap and the curves give one under 2.5", "methods_and_checks": ["DFT, in supercells of 120 to 224 sites, with the screened hybrid HSE06, r²SCAN with 1/ε∞ of exact exchange (DD-r²SCAN), the middle-range hybrid HISS and plain r²SCAN. Each has its own band edges and its own curves, along the line between the two charges' minima. A small v is a vacancy. These missed their lab check: half of 16 in HSE06 were 0.12 to 2.3 eV where the measured activation energy is under 0.09, so a high one doesn't show that the real capture is slow."], "members": [{"member": "C_i", "note": "+1 is never the stable charge."}, {"member": "N_i", "note": "Its own record has further notes. HSE06's and r²SCAN's rest on an extended curve.", "HSE06": 0.03, "r²SCAN": 0.02}, {"member": "O_i", "note": "+1 is never the stable charge. Its own record has further notes."}, {"member": "Zr_i", "note": "Its own record has further notes. HSE06's is over 2.5."}]}]}